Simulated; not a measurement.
{"formula": "BiIn2SbTe4", "space_group": "P2/m", "property": "Mössbauer parameters", "of": {"nucleus": "121Sb"}, "method": {"name": "r²SCAN+rVV10", "program": "dft", "known_error": "In our tests its isomer shifts missed 16 measured ones by 0.5 mm/s on average, and its quadrupole couplings missed 83 measured ones of various elements, three of them Sb's, by 10% in the median."}, "notes": ["The parameters are for atoms at rest. Velocities are for the γ ray of 37.13 keV. The coupling is eQVzz, for the ground level's tabulated quadrupole moment Q of −543 mb (Stone, IAEA, INDC(NDS)-0833, 2021).", "The isomer shift is against InSb, from the density at the nucleus by a straight line that is fitted to the measured shifts of 16 sites. In our tests that line put InSb itself at +0.47 mm/s, and not at zero. How well it ranks similar crystals hasn't been tested.", "Spin–orbit coupling is left out, which can move the gradients at and beside Bi, In, Sb and Te. In our tests it moved some heavy elements' by next to nothing, and Bi's in Bi₂Se₃ by over half."], "caution": "Some of these results are doubtful; see the notes after them.", "values": {"sites": {"Sb": {"isomer_shift_mm_per_s": -6.13, "quadrupole_coupling_mm_per_s": 0.53, "Vzz_1e21_V_per_m2": -1.21, "asymmetry": 0.26, "Vzz_axis": "at 49° to its shortest bond (to Te)"}}}, "structure": {"cell": {"a": 7.767, "b": 4.486, "c": 7.802, "beta": 109.41}, "sites": [["Bi", "1a", 0, 0, 0], ["In", "1f", 0, 0.5, 0.5], ["In", "1g", 0.5, 0, 0.5], ["Sb", "1e", 0.5, 0.5, 0], ["Te", "2m", 0.2565, 0, 0.7588], ["Te", "2n", 0.252, 0.5, 0.2438]], "relaxed_in": "r²SCAN+rVV10", "starting_structure": "a calculated one from the Alexandria database"}, "ground_state": {"method": "r²SCAN+rVV10", "program": "dft", "energy_above_hull_meV_per_atom": 84, "magnetic_order": "none"}, "notes_on_the_results": {"notes": ["At Sb, a coarser mesh of k-points changes the quadrupole coupling by 0.04 mm/s.", "By Löwdin's projections, Sb's valence shell holds 1.94 s and 2.79 p electrons, of which the p orbital along the axis of Vzz holds 0.93 electrons, and the two across it 0.93 each on average. These counts move charge from anions to cations, so they compare only between sites with like neighbours, and to about 0.03 electron. In our tests an imbalance of under 0.2 electron followed the gradient poorly. In a few test crystals an s electron was worth about −19 mm/s of shift, and a p electron +1.", "The remaining notes are on the crystal's structure and ground state.", "The ground state's bands, in r²SCAN+rVV10, touch or overlap only slightly, and that functional can close a real gap.", "Spin–orbit coupling takes the ground state's density of states at the Fermi level from 0.04 to 0.09 per eV per atom."]}, "run_times": {"this_property": ["r²SCAN+rVV10 single point with electric field gradients, 2 runs (8 atoms): 19 s (686 k-points) and 34 s (1,458 k-points) on 16 vCPUs (AMD EPYC).", "r²SCAN+rVV10 single point (8 atoms, 336 k-points): 22 s on 16 vCPUs (AMD EPYC).", "Together these used 20 vCPU-minutes."]}}